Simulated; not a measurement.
{"material": "amorphous SiO₂/largely crystalline HfO₂ with an oxide layer of 75% Ba and 25% Ta", "family": "dipole layers between amorphous silica and largely crystalline hafnia", "design": {"dopant": "Ta", "codopant": "Ba", "share": 75}, "added_cations_1e14_per_cm2": {"Ba": 5.44, "Ta": 1.81}, "method": "Learned potentials made this structure. NEP89 quenched the two films, and PET-MAD relaxed them, and then, with every mass set to 25 u, melted the middle of the stack at 5000 K, held it at 3200 K for 4.5 ps, cooled it to 1400 K in 9 ps and then to 100 K, and relaxed it. r²SCAN at 500 eV (PAW, Γ point, dipole correction) then relaxed it for up to 12 steps, towards 0.12 eV/Å. Atoms tagged 0 stayed where the potentials put them, and those tagged 2 moved as one body. The undoped stacks' and crystalline oxides' values were calculated beforehand in the DFT code, with the same PAW files. A threshold shift is the vacuum step of a blank, which is the same stack with a layer of HfO₂, less this stack's.", "check_against_measurements": "This method missed its check: for six elements, differences between mean shifts were 0.32 V off, where 0.25 was allowed and predicting no change gives 0.44. That supports a large change's direction, and not its size. The other quantities are unchecked. No measured shift was compared for Ba.", "limits": "There is no silicon channel, gate metal or fixed charge, and the layer was put at the interface by hand. The potentials have no explicit long-range electrostatics. PET-MAD's energies favour large dipoles more than r²SCAN's do, so it probably exaggerates differences between layers. The slab's free faces can set its gap. The melt's height is fixed by an assumed volume for each oxide, which the added thickness mostly repeats.", "note": "This is one small glass. Its step scatters from glass to glass by 0.6 to 1.2 V, depending on the layer, so only the mean of many is a prediction. A state's shares are as the DFT code divides it among the atoms, and another division would give other shares.", "zero_of_the_shifts": "The blank only adds HfO₂ to HfO₂, which should shift nothing, yet its vacuum step lies 0.26 ± 0.05 V from that of the stack with no layer, for an unknown cause. So the zero of these shifts is unsure by about that much, and those from the blank were mostly more negative than the measured ones.", "threshold_shift_of_all_cells_V": {"mean": -1.09, "standard_error": 0.079, "cells": 127, "mean_from_the_stack_with_no_layer": -0.825}, "r2SCAN": {"vacuum_step_hafnia_less_silica_eV": 0.505, "slab_gap_eV": 3.541, "highest_filled_state_shares": {"Si": 0.0, "O": 0.95, "Hf": 0.04, "Ba": 0.0, "Ta": 0.0}, "lowest_empty_state_shares": {"Si": 0.17, "O": 0.68, "Hf": 0.0, "Ba": 0.13, "Ta": 0.01}, "threshold_shift_V": -1.357, "largest_force_left_eV_per_angstrom": 0.078, "dopants": {"Ba": {"effective_coordination_number": 4.39, "oxygen_bond_angstrom": 2.628, "share_of_its_oxygens_on_Si": 0.29, "share_of_its_oxygens_on_Hf": 0.62}, "Ta": {"effective_coordination_number": 4.86, "oxygen_bond_angstrom": 1.931, "share_of_its_oxygens_on_Si": 0.11, "share_of_its_oxygens_on_Hf": 0.67}}, "Si_O_Si_bridges": 46, "oxygens_on_one_Si": 4, "O_O_bonds": 0}, "structure_from_the_learned_potentials": {"cell_angstrom": [10.5, 10.5, 30.0], "elements": "Si O Si O O O O O O Si O O O O Si Si O Si O Si O O O O Si O Si Si O O Si O O Si Si Si O O O Si O Si O O O Si Si Si Si O O O O O O O O O O O Si Si O O Si O O Si O O O O O O O Hf Hf O O Hf O O O Hf O O Hf O Hf O O Hf O Hf O O Hf Hf O O Hf O O Hf O O O O Hf Hf Hf O O O O O Hf O Hf O O O O O O O O Hf Hf O O O Hf Hf Hf O O O O O O Hf Hf O O O O O O Ba O O Ba Ba O O O Ba Ba O Ba Ta Ta", "tags": "0001010000110101000111100111100111110110010100100001100100011101111000111121211111212121212121111122121121212222111221222221121112212212122212221111111111111111111", "positions_angstrom": [[9.522, 5.212, 6.559], [1.116, 10.161, 7.77], [8.882, 2.516, 6.552], [1.815, 9.481, 11.779], [2.77, 6.05, 5.727], [8.235, 3.183, 12.507], [8.828, 3.955, 5.776], [6.67, 3.954, 9.125], [2.35, 8.626, 5.845], [1.227, 9.735, 6.18], [8.508, 7.335, 13.16], [9.951, 5.317, 12.38], [7.623, 1.512, 6.285], [4.529, 8.293, 10.193], [9.323, 7.994, 6.499], [3.365, 4.395, 9.297], [2.025, 3.406, 5.464], [4.542, 7.228, 9.01], [2.175, 1.933, 7.515], [2.895, 0.086, 11.212], [8.408, 1.169, 10.866], [0.773, 1.753, 9.711], [2.453, 1.592, 11.744], [5.944, 7.46, 8.191], [6.15, 8.318, 6.811], [4.388, 10.212, 11.785], [9.892, 6.483, 13.47], [9.695, 7.878, 9.673], [2.844, 0.231, 9.596], [8.635, 5.38, 7.927], [1.447, 2.0, 6.058], [6.619, 9.934, 10.28], [6.098, 2.289, 11.113], [7.496, 7.006, 11.861], [9.455, 3.932, 11.775], [1.456, 2.623, 10.918], [1.71, 0.561, 5.337], [4.262, 3.087, 9.548], [6.368, 8.231, 12.107], [3.375, 7.465, 6.295], [9.518, 6.581, 5.717], [7.388, 1.868, 12.023], [7.717, 8.217, 6.391], [4.212, 5.746, 9.671], [3.365, 7.484, 7.92], [2.111, 4.739, 6.441], [1.506, 7.814, 11.782], [8.258, 4.146, 8.902], [6.875, 0.624, 7.452], [3.033, 4.495, 7.736], [9.944, 7.774, 8.005], [7.181, 0.918, 13.259], [0.252, 2.953, 11.922], [5.924, 9.937, 6.904], [8.842, 2.826, 8.15], [9.392, 9.43, 10.176], [4.935, 7.755, 5.84], [0.576, 4.932, 6.939], [10.242, 9.147, 5.811], [0.588, 7.517, 10.432], [8.12, 10.394, 9.9], [5.796, 2.673, 9.563], [5.98, 1.523, 8.444], [0.495, 7.659, 13.111], [5.49, 9.178, 11.136], [9.102, 4.243, 10.249], [6.727, 5.651, 11.993], [1.67, 0.915, 8.667], [10.326, 1.927, 6.181], [8.086, 10.448, 8.297], [2.142, 4.01, 10.351], [2.769, 6.928, 11.996], [10.282, 1.377, 18.937], [8.628, 0.1, 17.255], [1.465, 4.78, 24.658], [1.558, 10.484, 19.386], [8.47, 6.225, 23.128], [0.04, 0.046, 15.124], [8.482, 6.458, 21.009], [10.21, 7.924, 20.575], [10.252, 6.615, 19.017], [1.471, 3.79, 20.477], [6.713, 2.39, 22.652], [10.22, 2.655, 20.49], [1.458, 2.337, 24.596], [6.848, 4.155, 18.83], [3.213, 3.633, 24.235], [1.444, 6.433, 20.996], [6.715, 3.64, 24.239], [6.734, 1.469, 18.918], [4.968, 10.031, 24.655], [3.288, 2.702, 20.52], [10.212, 7.632, 22.637], [3.088, 7.743, 20.522], [10.172, 9.342, 19.082], [1.413, 1.268, 21.008], [8.374, 0.014, 19.356], [4.947, 0.239, 18.966], [6.718, 10.359, 22.842], [8.47, 10.037, 24.653], [6.645, 2.839, 20.425], [3.218, 5.104, 22.843], [2.843, 6.714, 18.849], [6.876, 7.826, 20.545], [10.214, 10.359, 22.831], [4.884, 3.833, 20.573], [3.212, 2.382, 22.647], [7.245, 6.927, 18.827], [4.968, 0.974, 23.133], [10.218, 8.886, 24.221], [1.465, 0.971, 23.12], [10.206, 2.386, 22.641], [3.634, 5.173, 15.543], [3.052, 4.039, 18.348], [8.547, 3.8, 20.68], [8.466, 2.344, 24.604], [4.968, 6.222, 23.132], [1.203, 5.319, 16.959], [3.219, 8.885, 24.225], [6.728, 7.638, 22.646], [3.221, 7.631, 22.642], [3.22, 10.355, 22.834], [4.962, 4.783, 24.663], [3.484, 9.38, 19.418], [5.016, 0.025, 17.036], [1.467, 7.589, 24.59], [6.483, 9.48, 19.467], [10.312, 1.141, 16.731], [8.447, 5.29, 19.194], [8.477, 7.594, 24.603], [6.717, 5.11, 22.849], [4.961, 1.268, 20.956], [8.466, 0.978, 23.126], [1.467, 6.217, 23.124], [1.414, 5.331, 19.1], [4.96, 2.34, 24.609], [9.128, 2.825, 16.129], [4.973, 7.59, 24.601], [8.467, 4.788, 24.66], [10.216, 5.104, 22.839], [4.99, 6.994, 20.848], [6.723, 8.887, 24.231], [10.213, 3.634, 24.231], [1.468, 10.031, 24.646], [1.443, 8.991, 20.815], [8.401, 7.162, 10.441], [10.045, 5.825, 14.914], [1.397, 10.453, 17.361], [1.152, 2.838, 16.122], [6.691, 1.75, 16.155], [8.519, 1.272, 20.946], [10.128, 4.05, 18.543], [3.054, 0.214, 15.53], [9.584, 10.172, 13.012], [8.506, 9.042, 20.86], [8.606, 5.521, 17.048], [4.01, 2.504, 15.923], [5.11, 5.851, 18.002], [4.402, 5.409, 12.948], [3.157, 1.397, 19.005], [9.906, 8.118, 16.853], [10.011, 4.469, 16.512], [2.808, 3.802, 16.481]]}, "structure_after_r2SCAN": {"cell_angstrom": [10.5, 10.5, 30.0], "elements": "Si O Si O O O O O O Si O O O O Si Si O Si O Si O O O O Si O Si Si O O Si O O Si Si Si O O O Si O Si O O O Si Si Si Si O O O O O O O O O O O Si Si O O Si O O Si O O O O O O O Hf Hf O O Hf O O O Hf O O Hf O Hf O O Hf O Hf O O Hf Hf O O Hf O O Hf O O O O Hf Hf Hf O O O O O Hf O Hf O O O O O O O O Hf Hf O O O Hf Hf Hf O O O O O O Hf Hf O O O O O O Ba O O Ba Ba O O O Ba Ba O Ba Ta Ta", "tags": "0001010000110101000111100111100111110110010100100001100100011101111000111121211111212121212121111122121121212222111221222221121112212212122212221111111111111111111", "positions_angstrom": [[9.522, 5.212, 6.559], [1.116, 10.161, 7.77], [8.882, 2.516, 6.552], [1.895, 9.565, 11.633], [2.77, 6.05, 5.727], [8.276, 3.239, 12.494], [8.828, 3.955, 5.776], [6.67, 3.954, 9.125], [2.35, 8.626, 5.845], [1.227, 9.735, 6.18], [8.532, 7.412, 13.128], [9.99, 5.423, 12.318], [7.623, 1.512, 6.285], [4.558, 8.352, 10.139], [9.323, 7.994, 6.499], [3.379, 4.405, 9.296], [2.025, 3.406, 5.464], [4.542, 7.228, 9.01], [2.175, 1.933, 7.515], [2.985, 0.165, 11.143], [8.461, 1.244, 10.803], [0.779, 1.74, 9.725], [2.506, 1.65, 11.699], [5.944, 7.46, 8.191], [6.15, 8.318, 6.811], [4.464, 10.282, 11.728], [9.983, 6.668, 13.335], [9.76, 7.94, 9.659], [2.927, 0.311, 9.527], [8.635, 5.38, 7.927], [1.447, 2.0, 6.058], [6.719, 9.922, 10.324], [6.134, 2.286, 11.11], [7.552, 7.05, 11.831], [9.484, 4.02, 11.766], [1.468, 2.661, 10.902], [1.71, 0.561, 5.337], [4.273, 3.1, 9.553], [6.324, 8.179, 12.089], [3.375, 7.465, 6.295], [9.518, 6.581, 5.717], [7.458, 1.903, 11.994], [7.717, 8.217, 6.391], [4.233, 5.752, 9.66], [3.365, 7.484, 7.92], [2.111, 4.739, 6.441], [1.587, 7.913, 11.643], [8.258, 4.146, 8.902], [6.875, 0.624, 7.452], [3.033, 4.495, 7.736], [9.944, 7.774, 8.005], [7.321, 0.947, 13.228], [0.283, 3.021, 11.916], [5.924, 9.937, 6.904], [8.842, 2.826, 8.15], [9.504, 9.506, 10.141], [4.935, 7.755, 5.84], [0.576, 4.932, 6.939], [10.242, 9.147, 5.811], [0.701, 7.563, 10.289], [8.193, 10.422, 9.902], [5.805, 2.672, 9.572], [5.98, 1.523, 8.444], [0.484, 7.883, 12.874], [5.532, 9.19, 11.118], [9.135, 4.256, 10.224], [6.865, 5.651, 11.899], [1.67, 0.915, 8.667], [10.326, 1.927, 6.181], [8.086, 10.448, 8.297], [2.126, 4.035, 10.298], [2.819, 7.007, 11.915], [10.76, 2.159, 18.733], [9.102, 0.8, 17.048], [1.982, 5.686, 24.478], [2.071, 11.316, 19.204], [8.988, 7.131, 22.948], [0.527, 0.738, 14.893], [9.002, 7.336, 20.833], [10.728, 8.765, 20.394], [10.769, 7.4, 18.854], [2.0, 4.639, 20.315], [7.231, 3.295, 22.472], [10.722, 3.483, 20.302], [1.976, 3.242, 24.415], [7.389, 4.959, 18.669], [3.731, 4.538, 24.054], [1.958, 7.298, 20.809], [7.232, 4.545, 24.058], [7.252, 2.289, 18.722], [5.486, 10.936, 24.475], [3.799, 3.553, 20.34], [10.729, 8.538, 22.457], [3.606, 8.589, 20.346], [10.684, 10.125, 18.866], [1.911, 2.124, 20.808], [8.885, 0.841, 19.174], [5.448, 1.08, 18.813], [7.236, 11.265, 22.661], [8.988, 10.943, 24.472], [7.164, 3.662, 20.256], [3.736, 6.009, 22.663], [3.364, 7.525, 18.676], [7.387, 8.681, 20.364], [10.732, 11.264, 22.651], [5.396, 4.685, 20.344], [3.73, 3.288, 22.467], [7.777, 7.762, 18.65], [5.486, 1.879, 22.952], [10.736, 9.792, 24.041], [1.983, 1.876, 22.94], [10.724, 3.292, 22.461], [4.048, 6.0, 15.441], [3.579, 4.806, 18.168], [9.052, 4.653, 20.563], [8.984, 3.25, 24.424], [5.486, 7.127, 22.951], [1.67, 6.043, 16.81], [3.737, 9.79, 24.045], [7.246, 8.543, 22.466], [3.739, 8.536, 22.462], [3.738, 11.261, 22.654], [5.48, 5.688, 24.483], [4.004, 10.212, 19.249], [5.474, 0.876, 16.878], [1.985, 8.495, 24.41], [6.975, 10.311, 19.286], [10.793, 1.811, 16.536], [8.959, 6.113, 19.077], [8.995, 8.499, 24.423], [7.235, 6.016, 22.669], [5.486, 2.137, 20.763], [8.983, 1.883, 22.946], [1.985, 7.122, 22.944], [1.938, 6.164, 18.952], [5.478, 3.245, 24.428], [9.568, 3.481, 16.054], [5.491, 8.496, 24.421], [8.985, 5.693, 24.479], [10.734, 6.009, 22.658], [5.508, 7.84, 20.659], [7.241, 9.793, 24.051], [10.731, 4.539, 24.05], [1.986, 10.936, 24.465], [1.954, 9.844, 20.624], [8.466, 7.259, 10.427], [10.416, 6.152, 14.752], [1.926, 11.242, 17.167], [1.585, 3.588, 16.009], [7.151, 2.489, 16.012], [9.025, 2.133, 20.748], [10.627, 4.805, 18.475], [3.553, 0.91, 15.333], [9.895, 10.49, 12.995], [9.023, 9.906, 20.66], [9.126, 6.272, 16.937], [4.379, 3.326, 15.523], [5.623, 6.602, 17.921], [4.557, 5.587, 12.97], [3.66, 2.227, 18.829], [10.247, 8.785, 16.746], [10.476, 5.098, 16.467], [3.244, 4.586, 16.332]]}, "run_times": ["melt and quench of 2 cells with the learned potential PET-MAD, 64 runs (163 atoms): 2,052 to 5,131 s each on 4 vCPUs (AMD EPYC, Intel Xeon).", "r²SCAN relaxation, 128 runs (163 atoms): 124 to 1,197 s each on 16 vCPUs (AMD EPYC, Intel Xeon).", "HSE06 single point, 4 runs (163 atoms): 412 to 1,347 s each on 16 vCPUs (AMD EPYC, Intel Xeon)."]}